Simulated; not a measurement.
{"formula": "Ti6InGa", "space_group": "P-6m2", "property": "plasma frequency and Fermi velocity", "method": {"name": "r²SCAN", "program": "The DFT code and BoltzTraP2 26.3.1", "known_error": "In our tests on 28 metals, its plasma frequencies missed the measured ones by 13% in the median and were mostly too high, most of all in the magnets Fe and FeSn, at 1.7 and 2.6 times the measured."}, "notes": ["BoltzTraP2 interpolated the bands from 330 irreducible k-points. The sums over the Fermi surface are at 300 K, without spin–orbit coupling. The plasma frequency is Drude's, unscreened. All electrons are taken to have one mean free path λ, which isn't calculated. Correlations that make electrons heavier are left out.", "These are the figures of the magnetic order that is given, and can change much with that order."], "structure": {"cell": {"a": 5.799, "c": 4.728}, "sites": [["Ti", "3j", 0.4967, 0.5033, 0], ["Ti", "3k", 0.8326, 0.1674, 0.5], ["In", "1a", 0, 0, 0], ["Ga", "1d", "1/3", "2/3", 0.5]], "relaxed_in": "r²SCAN", "starting_structure": "a calculated one from the Open Quantum Materials Database"}, "values": {"plasma_frequency_eV": 1.74, "rms_fermi_velocity_1e5_m_per_s": 2.08, "resistivity_times_mean_free_path_1e-16_ohm_m2": 36.6, "lowest_plasma_frequency_eV": 1.65, "highest_plasma_frequency_eV": 1.91, "resistivity_times_mean_free_path_along_best_axis_1e-16_ohm_m2": 30.7, "resistivity_times_mean_free_path_along_worst_axis_1e-16_ohm_m2": 40.5, "spin_polarisation_of_current_percent": 6}, "ground_state": {"method": "r²SCAN", "program": "dft", "energy_above_hull_meV_per_atom": 24, "magnetic_order": "ferrimagnetic"}, "notes_on_the_results": {"notes": ["The plasma frequency is 1.65 eV in the ab plane and 1.91 along c, with a root mean square of 1.74.", "The resistivity times λ is 40.5 × 10⁻¹⁶ Ω m² in the ab plane and 30.7 along c, with a harmonic mean of 36.6.", "The mean plasma frequency is 1.27 eV for the spin of the positive moments and 1.20 eV for the spin of the negative moments, which add in squares. In these sums the two spins have 0.24 and 0.23 states per eV and atom, with root-mean-square velocities of 2.11 and 2.04 × 10⁵ m/s. With one relaxation time, the current's spin polarisation is 6%, in favour of the spin of the positive moments.", "The remaining notes are on the crystal's structure and ground state.", "Its opposed Ti moments are equal, as in an antiferromagnet, and it counts as ferrimagnetic only because no symmetry relates their sites. Only some starts reach its moments, and DFT often gives such a metal moments that the real one lacks, so this one's may not be real."]}, "run_times": {"this_property": ["r²SCAN single point with band energies, 5 runs (8 atoms, 891 k-points, spin-polarised): from 17 s (bands at 60 k-points) to 41 s (bands at 320 k-points) on 16 vCPUs (AMD EPYC), summing to 2.4 min.", "BoltzTraP2, band interpolation and Boltzmann transport, 3 runs (8 atoms, 14 bands): from 7 s (60 irreducible k-points) to 7 s (330 irreducible k-points) on 4 vCPUs (AMD EPYC), summing to 21 s.", "Together these used 40 vCPU-minutes."]}}